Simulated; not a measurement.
{"formula": "Li2BaSiO4", "space_group": "P6_3cm", "property": "electronic permittivity and Born charges", "method": {"name": "HSE06 perturbation theory, with the ions held, on the structure from r²SCAN", "program": "dft", "known_error": "In our tests of HSE06 on 19 crystals without moments, the electronic permittivity was typically 2% from the measured one, and at worst 35% too low."}, "notes": ["The indices and the reflectance, at normal incidence, hold well below the gap and above the vibrations, and the polarisability is by Clausius and Mossotti's relation. A single permittivity is a mean over directions, and the single index and the reflectance follow from the mean electronic permittivity. The principal indices are listed lowest first, and the birefringence is their spread.", "Tensors have x along a and y in the plane of a and b, and a Born tensor is that of the atom at its site's listed position, with a row for each direction of the field. An element's sites are numbered in the structure's order.", "The structure's stability wasn't tested in HSE06.", "The remaining notes are on the crystal's structure and ground state.", "The gap in r²SCAN is typically 20 to 30% too narrow, by our tests."], "structure": {"cell": {"a": 8.101, "c": 10.581}, "sites": [["Li", "6c", 0.2262, 0, 0], ["Li", "6c", 0.2671, 0, 0.3615], ["Ba", "6c", 0.4265, 0, 0.6486], ["Si", "2a", 0, 0, 0.2327], ["Si", "4b", "1/3", "2/3", 0.4022], ["O", "2a", 0, 0, 0.391], ["O", "4b", "1/3", "2/3", 0.2481], ["O", "6c", 0.1926, 0, 0.1859], ["O", "12d", 0.2241, 0.4462, 0.9529]], "relaxed_in": "r²SCAN", "starting_structure": "a measured one from the Crystallography Open Database"}, "values": {"electronic_permittivity": 2.83, "refractive_index": 1.68, "principal_refractive_indices": [1.682, 1.682, 1.684], "birefringence": 0.002, "reflectance_below_the_gap": 0.065, "electronic_polarisability_Å3_per_formula_unit": 9.07, "electronic_permittivity_tensor": [[2.83, 0, 0], [0, 2.83, 0], [0, 0, 2.84]], "born_charges_e": [{"site": "Li1", "mean": 1.03, "tensor": [[1.02, 0, -0.03], [0, 1.07, 0], [0.06, 0, 1.01]]}, {"site": "Li2", "mean": 1.0, "tensor": [[1.05, 0, 0.14], [0, 0.97, 0], [0.11, 0, 0.97]]}, {"site": "Ba", "mean": 2.69, "tensor": [[2.4, 0, 0.06], [0, 3.06, 0], [0.11, 0, 2.59]]}, {"site": "Si1", "mean": 2.77, "tensor": [[2.77, 0, 0], [0, 2.77, 0], [0, 0, 2.78]]}, {"site": "Si2", "mean": 2.85, "tensor": [[2.71, 0.09, 0], [-0.09, 2.71, 0], [0, 0, 3.12]]}, {"site": "O1", "mean": -1.79, "tensor": [[-1.56, 0, 0], [0, -1.56, 0], [0, 0, -2.23]]}, {"site": "O2", "mean": -2.06, "tensor": [[-1.83, -0.01, 0], [0.01, -1.83, 0], [0, 0, -2.51]]}, {"site": "O3", "mean": -1.84, "tensor": [[-2.28, 0, 0.26], [0, -1.7, 0], [0.26, 0, -1.55]]}, {"site": "O4", "mean": -1.86, "tensor": [[-1.6, 0.08, -0.16], [0.03, -2.19, 0.29], [-0.11, 0.26, -1.8]]}]}, "ground_state": {"method": "r²SCAN", "program": "dft", "energy_above_hull_meV_per_atom": 0, "magnetic_order": "none"}, "run_times": {"this_property": ["HSE06 single point (48 atoms, 2×2×2 k-mesh): 22 s on 16 vCPUs (AMD EPYC).", "HSE06 DFPT permittivity and Born charges with their ground state (48 atoms, 2×2×2 k-mesh, further k-points of its own for the field's response): 71 s on 32 vCPUs (Intel Xeon).", "Together these used 44 vCPU-minutes."]}}